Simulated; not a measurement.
{"formula": "ScIrPdGa", "space_group": "I-4m2", "property": "electric field gradients and quadrupole couplings", "method": {"name": "r²SCAN", "program": "our DFT code", "known_error": "These runs use's own PAW data, which differ from the ground state's."}, "notes": ["The gradients are for atoms at rest. Vzz is the tensor's principal value of largest size. A coupling is the size of eQVzz/h, for the isotope's tabulated quadrupole moment Q (Stone, IAEA, INDC(NDS)-0833, 2021).", "Spin–orbit coupling is left out, which can move the gradients at and beside Ir. In our tests it moved some heavy elements' by next to nothing, and Bi's in Bi₂Se₃ by over half."], "caution": "Some of these results are doubtful; see the notes after them.", "values": {"sites": {"Sc": {"Vzz_1e21_V_per_m2": -0.81, "asymmetry": 0.0, "isotope": "45Sc", "quadrupole_coupling_size_MHz": 4.29, "highest_NQR_line_MHz": 0.919}, "Ir": {"Vzz_1e21_V_per_m2": 7.34, "asymmetry": 0.0, "Vzz_axis": "along c", "isotope": "191Ir", "quadrupole_coupling_size_MHz": 145, "highest_NQR_line_MHz": 72.5}, "Pd": {"Vzz_1e21_V_per_m2": 3.92, "asymmetry": 0.0, "isotope": "105Pd", "quadrupole_coupling_size_MHz": 62.5, "highest_NQR_line_MHz": 18.8}, "Ga": {"Vzz_1e21_V_per_m2": 0.13, "asymmetry": 0.0, "isotope": "69Ga", "quadrupole_coupling_size_MHz": 0.537, "highest_NQR_line_MHz": 0.269}}}, "structure": {"cell": {"a": 4.188, "c": 7.033}, "sites": [["Sc", "2a", 0, 0, 0], ["Ir", "2c", 0, 0.5, 0.25], ["Pd", "2d", 0, 0.5, 0.75], ["Ga", "2b", 0, 0, 0.5]], "relaxed_in": "r²SCAN", "starting_structure": "a calculated one from the Alexandria database"}, "ground_state": {"method": "r²SCAN", "program": "our DFT code", "energy_above_hull_meV_per_atom": 21, "magnetic_order": "none"}, "notes_on_the_results": {"notes": ["By Löwdin's projections in our DFT code, Ir's d orbitals hold 8.16 electrons, and dxy + dx²−y² − (dxz + dyz)/2 − dz² is 0.00, with z along the axis of Vzz. These counts move charge from anions to cations, so they compare only between sites with like neighbours, and to about 0.03 electron. A positive imbalance makes Vzz more positive, but uneven p orbitals, which aren't counted, often outweigh it.", "The gradient at Pd is what is left of large parts that cancel. In our repeats of gradients over 0.3 × 10²¹ V/m² that passed our other checks, our DFT code's and VASP's sizes differed by over a quarter at 3 of 36 sites of Pd.", "The gradient at Ir is less sure than the known error says.", "At Sc, Pd and Ga, a coarser mesh of k-points may change the gradient by up to a quarter, or by 0.04 × 10²¹ V/m² where it is small."]}, "run_times": {"this_property": ["Our DFT code, r²SCAN single point with electric field gradients (4 atoms, 16,384 k-points): 3.8 min on 4 vCPUs (Intel Xeon).", "Our DFT code, r²SCAN single point with electric field gradients on a coarser k-mesh as a check (4 atoms, 6,400 k-points): 35 s on 4 vCPUs (Intel Xeon).", "Our DFT code, r²SCAN single point (4 atoms, 3,456 k-points): 28 s on 4 vCPUs (AMD EPYC).", "Together these used 19 vCPU-minutes."]}}